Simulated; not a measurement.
{"formula": "Tl2MnSnTe4", "space_group": "I-42m", "property": "refractive index and optical absorption", "method": {"name": "r²SCAN+rVV10 by independent particles, moved to HSE06's gap, without excitons, local fields, phonons or spin–orbit coupling", "program": "dft", "known_error": "We have no test on magnets, and in our tests on 54 other crystals with direct gaps over 1.2 eV, it missed the refractive index measured below the gap by 3% on average."}, "notes": ["In a magnet one shift for all transitions is crude, and those within an ion's own shell, which colour many such crystals, are missing. If p, d or f levels of Tl and Te form a band edge, spin–orbit coupling mixes them, which can brighten a weak or forbidden transition, though not one that parity forbids, and can shrink the spread between polarisations.", "Spin–orbit coupling, which is left out, narrows the band gap by an estimated 0.12 eV, and may move the onsets by as much.", "The onsets share the error of HSE06's gap. In our tests on 44 magnetic insulators of 3d metals, HSE06 missed the measured gap, mostly an edge of absorption, by 0.7 eV on average, and was usually too wide.", "The remaining notes are on the crystal's structure and ground state.", "Without a U, the gap in r²SCAN+rVV10 of a compound with moments on an open d shell can be several times too narrow.", "With spin–orbit coupling a gap in r²SCAN+rVV10 is usually too narrow, so it needn't be nearer the real one than the gap without.", "r²SCAN+rVV10 can choose the wrong magnetic order, or give one to a crystal that really has none."], "values": {"refractive_index_at_long_wavelengths": 3.43, "electronic_permittivity": 11.8, "refractive_index_at_589_nm": 4.07, "refractive_index_at_589_nm_by_polarisation": {"across c": 4.0, "along c": 4.24}, "birefringence_at_long_wavelengths": 0.217, "birefringence_at_589_nm": 0.24, "abbe_number": null, "onset_of_direct_absorption_at_1_per_μm_eV": 1.31, "onset_above_band_gap_eV": 0.41, "onset_of_direct_absorption_at_10_per_μm_eV": 1.71, "direct_absorption_at_589_nm_per_μm": 23, "efficiency_of_an_ideal_solar_cell_0.5_μm_thick_by_direct_absorption_percent": 19.7}, "structure": {"cell": {"a": 8.52, "c": 7.067}, "sites": [["Tl", "4c", 0, 0.5, 0], ["Mn", "2a", 0, 0, 0], ["Sn", "2b", 0, 0, 0.5], ["Te", "8i", 0.1774, 0.1774, 0.2491]], "relaxed_in": "r²SCAN+rVV10", "starting_structure": "a measured one from the Crystallography Open Database"}, "ground_state": {"method": "r²SCAN+rVV10", "program": "dft", "energy_above_hull_meV_per_atom": 0, "magnetic_order": "antiferromagnetic"}, "notes_on_the_results": {"notes": ["Every transition is moved up by 0.19 eV, which makes the least direct gap 0.94 eV, as in HSE06. The band gap in HSE06 is 0.91 eV, and without phonons nothing is absorbed between the two.", "The transition across r²SCAN+rVV10's least direct gap is forbidden or nearly so: its Kane energy 2|p|²/m is under 0.01 eV. The first transition at that point whose mean Kane energy is 1 eV or more lies 1.15 eV higher.", "Direct absorption that is under 1 per μm, but can still matter in a thick piece, begins at the least direct gap of 0.94 eV.", "Some polarisation reaches 1 per μm at 1.29 eV, and at 1.53 eV all of them do, a spread of 0.24 eV. By axis, it is first reached at 1.29 eV across c and 1.53 eV along c.", "Up to 8 eV, the mean ε₂, smoothed, has a peak of 16 at 4.0 eV.", "Light of 589 nm lies above the direct gap, so the index there is the real part of a complex one, which we haven't tested and which can change fast with the wavelength. The mean index doesn't rise from 656 nm to 486, where it is 4.23 and 3.89, so it has no Abbe number.", "Sunlight (AM1.5G) offers 52.1 mA/cm² above the band gap of 0.91 eV, of which a film 500 nm thick on a mirror, with no reflection at its front, absorbs 35.2. With only the radiative loss of a perfect absorber with that gap, a film's efficiency would be 19.7%."]}, "run_times": {"this_property": ["HSE06 single point with band energies (16 atoms, 3×3×3 k-mesh, bands at 7 k-points, spin-polarised): 2.3 min on 16 vCPUs (AMD EPYC).", "PBEsol+U single point (16 atoms, 8 k-points, spin-polarised): 14 s on 4 vCPUs (AMD EPYC).", "HSE06 single point (16 atoms, 3×3×3 k-mesh, spin-polarised): 3.7 min on 16 vCPUs (AMD EPYC).", "r²SCAN+rVV10 single point with independent-particle optics, 2 runs (16 atoms, 72 k-points, spin-polarised): 67 s (1 k-point for the optics, 37 empty bands) and 12 min (99 empty bands) on 16 vCPUs (AMD EPYC).", "Together these used 5.1 vCPU-hours."]}}